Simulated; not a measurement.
{"formula": "Hg2(AsO4)F", "space_group": "C2/c", "property": "point defect", "of": {"defect": "N on O's site", "site": ["O", "8f", 0.2034, 0.3414, 0.6752]}, "method": {"name": "HSE06 supercell at one k-point, with the atoms held where r²SCAN left them after a search in PBEsol, and corrected for its size", "program": "VASP 6.6.1, with our DFT code for the band gap and the permittivities, and pydefect 0.10.1 for the correction"}, "notes": ["Only the nearest neighbours are listed, so longer bonds may be left out.", "The remaining notes are on the crystal's structure and ground state.", "The gap in r²SCAN is typically 20 to 30% too narrow, by our tests."], "values": {"host_band_gap_eV": 2.21, "stable_charges": [0, -1], "transition_levels": [{"charges": "0/-1", "above_valence_band_eV": 1.47, "below_conduction_band_eV": 0.74}]}, "structure": {"cell": {"a": 14.915, "b": 6.748, "c": 11.815, "beta": 124.04}, "sites": [["Hg", "8f", 0.0527, 0.2473, 0.4868], ["Hg", "8f", 0.1518, 0.3871, 0.8414], ["As", "8f", 0.1777, 0.1076, 0.3053], ["O", "8f", 0.0852, 0.0593, 0.1381], ["O", "8f", 0.1358, 0.2995, 0.3575], ["O", "8f", 0.1878, 0.0847, 0.904], ["O", "8f", 0.2034, 0.3414, 0.6752], ["F", "8f", 0.0124, 0.4147, 0.8913]], "relaxed_in": "r²SCAN", "starting_structure": "a guess, made by putting other elements into another crystal's structure, and relaxing or resizing it with learned potentials"}, "ground_state": {"method": "r²SCAN", "program": "our DFT code", "energy_above_hull_meV_per_atom": 0, "magnetic_order": "none"}, "notes_on_the_results": {"notes": ["Charges from +1 to −1 were calculated, in a supercell of 96 atoms whose images lie 11.8 Å apart. There, at one mean-value k-point, away from Γ, VASP relaxed twelve defect structures with PBEsol, and then, with r²SCAN, the best at each charge that the defect held. A relaxation stops, often at its first step in the second functional, once it is predicted to gain under 4 meV more in the first or 8 meV in the second, and that gain is counted. One that runs out of steps may have up to 50 meV left. The size correction (after Kumagai and Oba) uses a static permittivity of 10.7 to 15.9 by axis. Of three sites it is on the one that is lowest at a charge of −1, by 0.04 and 0.19 eV in PBEsol. Its other charges were started only there, and on another site its levels may differ. Of the four sites that O has, only three were calculated.", "VASP then ran HSE06 on two of the defect's structures and on the perfect cell, with the atoms held. Those are the states that were stable in r²SCAN or might become so, and the hybrid hasn't tested any other charge. The valence-band top is the perfect cell's highest level, moved by r²SCAN's step from its k-point to the true top, and the gap of 2.2 eV is HSE06's by our DFT code. These values leave out spin–orbit coupling, which narrows the ground state's gap by 0.05 eV.", "As the Fermi level rises through the gap, the defect's charge goes from 0 to −1. (0/−1) lies 1.47 eV above the valence-band top and 0.74 eV below the conduction-band bottom. No positive state was found to be stable in the gap.", "Counting from the valence-band top, the study from r²SCAN's energies, in the same gap, has (0/−1) at 1.45 eV.", "At a charge of −1, it has 1 As at 1.74 Å and 2 Hg at 2.10 to 2.16 Å, where O had 1 As at 1.69 Å and 1 Hg at 2.19 Å, and lies 0.4 Å off the site. At a charge of 0, with one unpaired electron and 83% of the atoms' spin on one N, it has 1 As at 1.81 Å and 2 Hg at 2.13 to 2.32 Å, where O had 1 As at 1.69 Å and 2 Hg at 2.19 to 2.50 Å, and lies 0.3 Å off the site."], "on_the_method": {"known_error": "Only two deep acceptors' levels were checked, which were 0.06 and 0.13 eV deeper than measured."}}, "run_times": {"this_property": ["Our DFT code, r²SCAN single point (32 atoms, 24 k-points): 27 s on 4 vCPUs (Intel Xeon).", "Our DFT code, r²SCAN single point (32 atoms, 72 k-points): 18 s on 16 vCPUs (Intel Xeon).", "Our DFT code, HSE06 single point with band energies (32 atoms, 45 k-points, bands at 1 k-point): 8.7 min on 32 vCPUs (Intel Xeon).", "Our DFT code, r²SCAN single point with band energies (32 atoms, 45 k-points, bands at 4 k-points): 13 s on 16 vCPUs (AMD EPYC).", "Our DFT code, r²SCAN DFPT Γ-point phonons, permittivity and Born charges with their ground state (32 atoms, 60 k-points, further k-points of its own for the field's response): 14 min on 16 vCPUs (Intel Xeon).", "pydefect, finite-size charge corrections, 12 runs: 2 to 3 s each on 4 vCPUs, summing to 25 s.", "Its runs, timed or not, include those on the perfect crystal, and the semilocal search for the defect's structures."]}}